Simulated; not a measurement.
{"formula": "PtAgBi", "space_group": "F-43m", "property": "orbital make-up of the electronic states", "method": {"name": "r²SCAN, with Löwdin's projections of the states", "program": "our DFT code", "known_error": "In our tests on 61 crystals, our DFT code and VASP agreed within 0.05 eV on a centre and 1 point on a share nine times in ten, but another choice of orbitals often changes a share by 10 to 60% of itself, and typically moves a centre by 0.1 eV, or by 0.3 for an early metal's d and 0.7 for a metal's p."}, "notes": ["Our DFT code projects the states on free atoms' orbitals, made orthogonal by Löwdin's method, and our own script averages over energy, so counts and shares are approximate.", "A shell's centre is the mean energy of the middle 80% of its filled states, over all its element's atoms, and its marks are the means around their 10% and 90% points. Its count includes its share of the bonds, so a formally empty shell has one too.", "Energies are from the Fermi level, and states are counted down to −12 eV, or −17 for Bi 6s and Bi 6p. A shell may have gaps between its marks, so its centre is a mean and needn't be a level. Weight in a distant band can pull a mark far out, and the centre too.", "Densities of states are of both spins, and are converged to about 5%, except beside narrow peaks and in dips. Those at the Fermi level are averaged over about 0.1 eV, so beside a steep edge they take in its tail.", "The rest of the states lies in shells that aren't named, such as most elements' outer s, or in no orbital, as between the atoms. Most metals' empty p shells aren't projected on, so their neighbours' counts and shares take in part of that weight.", "These states are calculated without spin–orbit coupling, which would split Bi 6p and Pt 5d."], "values": {"filled_shells": {"Pt 5d": {"electrons_per_atom": 9.2, "centre_eV": -3.03, "lower_mark_eV": -5.0, "upper_mark_eV": -1.4}, "Ag 4d": {"electrons_per_atom": 9.8, "centre_eV": -4.41, "lower_mark_eV": -5.3, "upper_mark_eV": -2.6}, "Bi 6s": {"electrons_per_atom": 1.9, "centre_eV": -11.06, "lower_mark_eV": -11.9, "upper_mark_eV": -4.0}, "Bi 6p": {"electrons_per_atom": 3.2, "centre_eV": -3.56, "lower_mark_eV": -5.9, "upper_mark_eV": -0.6}}, "states_at_the_fermi_level_per_eV_per_atom": 0.39, "mean_states_per_eV_per_atom_in_ranges_from_the_fermi_level": {"−1.5 to 0 eV": 0.55, "−0.3 to 0 eV": 0.41, "0 to 0.3 eV": 0.38, "0 to 1.5 eV": 0.34}, "shares_at_the_fermi_level_percent": {"Bi 6p": 48, "Pt 5d": 28, "Ag 4d": 6, "Bi 6s": 2, "the rest": 16}, "states_at_the_fermi_level_per_eV_per_atom_of_its_element": {"Pt 5d": 0.33, "Ag 4d": 0.076, "Bi 6s": 0.026, "Bi 6p": 0.56}}, "structure": {"cell": {"a": 6.473}, "sites": [["Pt", "4a", 0, 0, 0], ["Ag", "4c", 0.25, 0.25, 0.25], ["Bi", "4d", 0.75, 0.75, 0.75]], "relaxed_in": "r²SCAN", "starting_structure": "a calculated one from the Alexandria database"}, "ground_state": {"method": "r²SCAN", "program": "our DFT code", "energy_above_hull_meV_per_atom": 85, "magnetic_order": "none"}, "notes_on_the_results": {"notes": ["Within 1.5 eV of the Fermi level the density of states, per eV and atom and averaged over about 0.1 eV, is highest (0.72) at −0.60 eV. Within 1.5 eV of the Fermi level it is lowest (0.26) at the upper end of that range."]}, "run_times": {"this_property": ["Our DFT code, r²SCAN single point with density of states (3 atoms, 10×10×10 k-mesh, 18×18×18 k-mesh for the density of states): 28 s on 4 vCPUs (Intel Xeon)."]}}